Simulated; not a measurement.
{"material": "amorphous C₆₀H₂₃Si₉O₈ at 2.259 g/cm³", "nominal_atomic_percent": {"C": 60.0, "H": 23.0, "O": 8.0, "Si": 9.0}, "how_its_cells_were_made": "Learned potentials (NEPs) cooled 6 melts of about 122 atoms (starting temperature 4000 K) at 8.8 to 35 K/ps, at the stated density. Of several coolings of each, the amorphous one of lowest energy was annealed by the learned potential PET-MAD. The amorphous ones were 5 from NEP89. VASP, in r²SCAN+rVV10 without spin, then relaxed each glass's atoms at 0 K. Springs hindered gas molecules from forming while it was hot, and O from bonding to C or H. The density is an input. So fast a quench leaves far more dangling bonds than a real film has, and the composition may really crystallise or unmix.", "remarks": ["Some of these results are doubtful; see the notes after them."], "cell": "Number 2 of 5. One cell's values scatter about the glass's.", "atoms_in_the_cell": {"C": 73, "H": 28, "O": 10, "Si": 11}, "structure": {"method": "A learned potential's quench, last relaxed in r²SCAN+rVV10 by our DFT code.", "cubic_cell_side_angstrom": 10.033, "positions_angstrom": {"C": [[0.61, 7.49, 4.19], [0.59, 2.06, 1.73], [8.35, 8.33, 7.22], [1.59, 5.46, 6.36], [0.59, 2.87, 9.04], [0.28, 7.54, 5.59], [6.91, 10.03, 2.55], [0.03, 5.23, 2.17], [3.09, 3.41, 9.37], [7.11, 6.23, 7.49], [8.45, 9.03, 4.93], [5.95, 8.66, 4.49], [5.81, 4.78, 9.15], [8.17, 4.52, 8.84], [1.88, 2.81, 9.84], [6.04, 4.26, 3.29], [7.1, 8.84, 5.29], [2.07, 9.35, 0.48], [8.36, 6.94, 7.71], [9.37, 8.65, 6.05], [3.85, 5.65, 1.36], [4.23, 2.38, 1.34], [2.82, 6.61, 4.5], [8.07, 3.35, 9.55], [6.12, 7.35, 7.04], [5.87, 9.3, 3.28], [8.14, 5.67, 3.64], [7.1, 1.28, 0.23], [2.79, 3.49, 4.51], [0.09, 8.42, 3.34], [3.95, 6.12, 6.61], [6.37, 3.09, 2.7], [4.92, 7.74, 4.95], [0.67, 7.11, 7.94], [4.75, 5.8, 8.98], [9.45, 4.97, 8.41], [2.86, 5.99, 5.73], [0.88, 6.77, 6.55], [4.11, 6.53, 0.16], [1.53, 3.95, 3.76], [5.09, 9.71, 1.13], [1.7, 4.6, 7.62], [4.32, 3.07, 0.07], [4.74, 9.15, 2.47], [3.72, 8.32, 2.91], [6.99, 5.09, 4.07], [8.94, 9.13, 3.66], [5.47, 2.0, 2.13], [0.54, 4.17, 8.3], [8.04, 6.54, 1.28], [9.27, 2.58, 9.76], [3.89, 5.36, 7.86], [3.81, 7.56, 4.1], [8.71, 5.86, 2.33], [3.02, 2.05, 1.91], [4.99, 7.0, 6.17], [1.28, 8.08, 8.61], [1.84, 2.24, 1.11], [9.34, 2.15, 1.16], [8.71, 1.19, 0.2], [9.49, 6.35, 8.17], [7.05, 8.31, 6.52], [8.23, 9.8, 2.63], [1.62, 6.51, 3.64], [1.07, 5.14, 3.31], [6.23, 0.74, 1.44], [5.66, 3.51, 9.75], [6.76, 7.05, 1.34], [6.87, 2.77, 9.95], [0.88, 8.64, 9.92], [8.24, 9.26, 8.39], [6.99, 5.2, 8.56], [2.97, 4.34, 8.19]], "H": [[9.98, 9.51, 6.34], [1.85, 6.9, 2.65], [3.18, 6.96, 9.82], [2.37, 0.14, 9.86], [9.9, 4.19, 1.85], [8.86, 0.11, 1.83], [1.89, 9.78, 1.46], [8.83, 5.98, 4.43], [1.0, 4.87, 5.65], [0.55, 5.69, 1.31], [8.61, 6.68, 0.36], [2.94, 5.06, 1.26], [8.6, 2.6, 1.8], [0.45, 8.48, 2.33], [2.91, 8.67, 0.53], [6.27, 6.88, 2.31], [4.69, 4.97, 1.47], [5.01, 4.57, 3.33], [5.07, 1.53, 3.04], [2.1, 8.58, 8.1], [0.44, 7.88, 0.53], [3.67, 4.1, 4.41], [4.29, 0.13, 0.55], [7.39, 2.77, 2.84], [2.85, 8.2, 2.3], [3.8, 6.21, 2.28], [5.29, 6.61, 8.53], [2.6, 3.38, 5.59]], "O": [[9.57, 1.7, 6.62], [7.05, 1.85, 5.27], [3.27, 0.46, 4.8], [2.05, 1.09, 7.08], [9.2, 2.28, 4.11], [6.84, 1.77, 7.68], [8.43, 3.96, 6.07], [4.51, 1.77, 6.53], [5.83, 3.91, 6.34], [3.98, 9.32, 7.25]], "Si": [[3.43, 0.59, 6.43], [5.46, 7.96, 0.3], [6.0, 2.31, 6.44], [0.61, 1.35, 7.82], [8.57, 2.41, 5.58], [7.07, 4.89, 5.93], [9.63, 9.87, 9.29], [5.34, 8.85, 8.12], [6.9, 0.4, 8.57], [2.76, 1.7, 3.82], [0.66, 2.31, 3.5]]}}, "density": {"method": "It's an input.", "g_per_cm3": 2.26}, "pressure": {"method": "The static pressure at that density, in r²SCAN+rVV10 by our DFT code.", "known_error": "It was within 1.5 GPa of VASP's in 19 films. It depends on the quench, and isn't a prediction of a deposited film's stress.", "gpa": 4.3}, "thermal_conductivity": {"method": "Calculated by the harmonic theory of Allen and Feldman, in r²SCAN+rVV10 without spin, by our plane-wave PAW DFT code. That relaxed the cell's atoms again at its volume, to 0.003 eV/Å, and found its force constants by perturbation theory, at 500 eV and the k-point (¼, ¼, ¼). They were interpolated to 4×4×4 wavevectors. The long-ranged forces of the Born charges are left out in this cell, where the filled and empty levels at that k-point, which may be a defect's, lie within 0.5 eV, and the levels there are smeared by 0.05 eV. A mode's diffusivity sums its couplings to the others by the heat flux, and we gave that sum's delta function a Gaussian's standard deviation of 2.3 meV, which is four spacings of the lower half of the modes. The modes have Bose–Einstein statistics, and the structure is frozen at every temperature. Anharmonicity, the long free paths of sound waves, any electrons' heat and a film's interfaces are left out.", "known_error": "It failed its check, and can read far too low. For 17 films of silicon nitride, silicon and carbon at room temperature, it gave a median 0.7 of the measured value, and 0.4 to 1.0 for eight in ten. It told them apart no better than one constant does. Hydrogenated silicon came out at a third of the measured value, and a bulk diamond-like carbon at under a tenth. Three carbon films read 0.8 to 1.5 at room temperature, and 0.4 to 0.9 at 100 K.", "cautions": ["Some of these results are doubtful; see the notes after them."], "at_300_k_w_per_m_k": 1.14, "along_x_y_and_z_at_300_k_w_per_m_k": [1.54, 0.863, 1.01], "by_temperature_w_per_m_k": {"100 K": 0.383, "150 K": 0.622, "200 K": 0.828, "250 K": 0.998, "300 K": 1.14, "400 K": 1.34, "500 K": 1.47, "600 K": 1.56}, "notes_on_the_results": {"cautions": ["In this cell, halving or doubling the Gaussian changes the value at 100 K by 11%."]}}, "notes_on_the_results": {"remarks": ["1 of the 6 melts ended with crystallites or stacked layers, and is left out."]}, "run_times": ["r²SCAN+rVV10 relaxation, perturbation theory and Allen–Feldman sums in our DFT code (122 atoms): 545 s on 16 vCPUs (AMD EPYC)."]}